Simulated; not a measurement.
{"compound": "Zn(C8H14NO)2", "formula": "C16H28N2O2Zn", "g_per_mol": 345.8, "ligands_with_charges_guessed_from_their_bond_lengths": {"C8H14NO": "CC([O-])=CC(C)=NC(C)C, bound by 1 N and 1 O"}, "crystal": "The start is a measured structure (at 150 K, Granum et al., 2011, doi:10.1039/c1dt10024f; COD 7015712). As it's used here, it's in Iba2 and is made of molecules, with 4 C16H28N2O2Zn in a primitive cell.", "method": "Plane-wave PAW DFT in VASP 6.6.1, at 520 eV, without spin–orbit coupling. rev-vdW-DF2 relaxed the crystal, with its cell and in its starting symmetry unless a mode at Γ proved clearly unstable, and the free molecule. r²SCAN-D4, r²SCAN+rVV10 and, in all but the dearest crystals, PBE0-D4 are single points on those structures. The compound is taken to stay this crystal and to evaporate whole: melting, other crystal forms, the loss of a ligand and decomposition weren't calculated, so a value doesn't show that it can be sublimed. Each molecule is in a cube that keeps it over 9 Å from its images, with a dipole correction. The crystal's k-mesh is 2×2×2 for its energies, in a primitive cell of 10.6×13.9×13.9 Å, and repeats over at least 10.5 Å for its relaxation. PBE0's exact exchange is cut off at 7 Å in both phases. No larger or smaller molecule was tried in the vapour. Every method shares rev-vdW-DF2's harmonic vibrations. The crystal has no thermal expansion or disorder, which overstates the entropy of sublimation and the pressure. The gas is ideal, with one conformer and any mirror image. Above its melting point the real pressure is the liquid's, which is lower. The vibrations come from finite differences, of 0.015 Å in the gas and 0.015 Å in the crystal, in a cell of 196 atoms at one k-point, with Phonopy and no dipole–dipole correction. Imaginary modes count as real, and none as under 8 cm⁻¹. By our own approximation, each group that can turn has a weak further spring, so that its entropy tends to a free rotor's and doesn't grow without limit.", "known_errors": ["In a check against measurements, rev-vdW-DF2 met our marks for enthalpies and temperatures, but missed our mark for changes between like compounds. They're mostly halides, carbonyls, cyclopentadienyls and β-diketonates, with no amide or alkoxide. Some vibrations, single points and gases' shapes were redone after its first scores.", "On 69 measured crystals the enthalpy's mean error was 13% in rev-vdW-DF2, 13% in r²SCAN-D4, 19% in r²SCAN+rVV10 and 11% in PBE0-D4, with biases of +8%, +3%, +17% and +3%. Part of that is the measurements', as two of one compound differ by 13% on average, in the 39 that have several. In rev-vdW-DF2 the change between 92 like pairs was off by 14 kJ/mol (81% of its mean size), with the right sign in 40 of the 53 changes of 10 kJ/mol or more.", "On 29, the kelvins at which a measured pressure is reached were off by 8%, 12%, 8% and 12%, in that order of methods, and the pressures by a mean 1.0, 1.6, 1.0 and 1.7 powers of ten. For the 16 metal-organics, hypothetical packings included, log10 of the calculated pressure over the measured one averaged +1.2, +1.9, +0.1 and +2.4, and 9 M(acac)3's entropies of sublimation were 12 to 20% too high, which r²SCAN+rVV10's high enthalpies offset.", "Hypothetical packings were off by 24% in 25 enthalpies and 15% in 6 temperatures, in rev-vdW-DF2. The worst temperature, ZrBr4's, was off by -44%.", "A second DFT program, our DFT code, repeated 44 early crystals' static energies on the same structures. It differed by a mean 1.5% in r²SCAN+rVV10, but was always lower in rev-vdW-DF2: by 4 to 7% for compounds with carbon, and by up to 18% for halides.", "In small crystals, 680 eV (six tested) or finer grids (five) moved the static energies by 0.6% at most. Another 3 Å on the least vacuum and the mesh's least repeat (eleven) moved them by up to 0.3%, or 2% in SbI3. A larger cell for the vibrations moved six crystals' entropies by up to 1.6%, and their lowest optical modes by up to 7%, but in 39 whose first cell had forces of over 0.04 eV/Å it moved the entropy by up to 6%, and in 17 of those a low mode by 10 to 58%. ", "For a random 30 early molecules of over 35 atoms, a longer search of the gas's shapes, from another seed, gained at most 0.6 kJ/mol (0.3% of the static energy). "], "spin": {"net_unpaired_electrons": "0", "about": "No other spin of the crystal's own molecule was calculated."}, "sublimation": [{"change": "Zn(C8H14NO)2, crystal → Zn(C8H14NO)2, gas", "static_energy_kJ_per_mol": {"rev-vdW-DF2": 139.8, "r²SCAN-D4": 128.7, "r²SCAN+rVV10": 146.1, "range": "17.4 kJ/mol, 13% of their mean size"}, "enthalpy_at_298_K_kJ_per_mol": {"rev-vdW-DF2": 134.8, "r²SCAN-D4": 123.7, "r²SCAN+rVV10": 141.1, "range": "17.4 kJ/mol, 13% of their mean size"}, "entropy_at_298_K_and_1_bar_J_per_mol_K": 251, "zero_point_change_kJ_per_mol": -5.1}], "vapour_pressure_over_the_crystal": {"°C": [25, 125, 175, 225], "log10_Pa": {"r²SCAN-D4": [-3.6, 1.8, 3.6, 5.0], "r²SCAN+rVV10": [-6.6, 1.6, 3.2]}, "K_at_which_it_is_133_Pa_(1_Torr)": {"rev-vdW-DF2": 442, "r²SCAN-D4": 405, "r²SCAN+rVV10": 463, "range": "58 K, 13% of their mean size"}}, "parts_of_the_first_static_energy_kJ_per_mol": {"parting_the_rigid_molecules_in_rev-vdW-DF2": 143.6, "their_relaxing_in_the_gas_in_rev-vdW-DF2": -3.8, "the_D4_term_of_r²SCAN-D4": 78.0}, "in_rev-vdW-DF2": {"mean_bonds_Å": {"measured": {"Zn–O": 1.948, "Zn–N": 1.996}, "relaxed_crystal": {"Zn–O": 1.979, "Zn–N": 1.991}, "gas": {"Zn–O": 1.963, "Zn–N": 1.986}}, "crystal": {"density_g_per_cm3": 1.364, "short_contacts_between_molecules_Å": {"C···H": 2.73, "H···H": 2.23, "C···C": 3.4, "Zn···C": 4.39}, "lowest_optical_modes_at_Γ_cm-1": "29 33 33 38 41 42 43 48 49 50 53 53", "space_group": "Iba2", "hall_symbol": "I 2 -2c", "cell_Å_and_degrees": [10.617, 15.532, 20.416, 90.0, 90.0, 90.0], "fractional_sites": "Zn 0.5000 0.0000 0.1056; Zn 0.0000 0.0000 0.3523; O 0.5235 0.8931 0.1567; O 0.5604 0.4005 0.9042; N 0.3429 0.9662 0.0588; N 0.8566 0.9422 0.3076; C 0.3569 0.8200 0.0991; C 0.4590 0.8244 0.1420; C 0.2986 0.8869 0.0619; C 0.5019 0.7429 0.1753; C 0.1811 0.8613 0.0246; C 0.3638 0.0976 0.9923; C 0.1810 0.0776 0.0696; C 0.2727 0.0329 0.0227; C 0.4192 0.3026 0.8502; C 0.5188 0.3235 0.8918; C 0.8395 0.8582 0.3128; C 0.5858 0.2517 0.9273; C 0.7319 0.8144 0.2777; C 0.8360 0.0655 0.2324; C 0.6694 0.0347 0.3170; C 0.7663 0.9952 0.2701; H 0.3134 0.7567 0.0943; H 0.6014 0.7305 0.1630; H 0.4456 0.6867 0.1609; H 0.4970 0.7502 0.2290; H 0.1946 0.8682 0.9713; H 0.0999 0.9019 0.0378; H 0.1564 0.7939 0.0346; H 0.4325 0.0651 0.9603; H 0.3109 0.1443 0.9625; H 0.4166 0.1334 0.0300; H 0.1146 0.0311 0.0914; H 0.1265 0.1269 0.0434; H 0.2343 0.1080 0.1099; H 0.2181 0.0037 0.9824; H 0.3966 0.2342 0.8469; H 0.5728 0.2583 0.9807; H 0.6879 0.2555 0.9177; H 0.5518 0.1877 0.9126; H 0.7388 0.8231 0.2242; H 0.6401 0.8415 0.2921; H 0.2309 0.2451 0.7881; H 0.9058 0.0379 0.1985; H 0.8860 0.1095 0.2660; H 0.7685 0.1038 0.2035; H 0.6199 0.9843 0.3449; H 0.5987 0.0718 0.2891; H 0.7171 0.0776 0.3521; H 0.7158 0.9550 0.2341"}, "gas": {"Zn(C8H14NO)2": {"search": "The learned potential OrbMol-v2 relaxed 24 shaken starts, with any groups turned, and no other isomer tried. DFT relaxed the shape that it has in the crystal's start, and the potential's lowest. They ended within 0.3 kJ/mol.", "ligand_atoms_at_bonding_distance": "Zn has 2 N and 2 O", "dipole_D": 2.95, "symmetry_within_0.3_Å": {"symmetry_number": 2, "is_chiral": true}, "lowest_modes_cm-1": "35 37 43 59 62 76 79 105 106 129 131 143", "structure_Å": "Zn 0.193 0.043 -0.304; O 1.306 -1.393 -1.047; O 0.196 1.728 -1.311; N 1.132 0.267 1.432; N -1.733 -0.401 -0.488; C 2.535 -1.665 0.999; C -2.196 1.740 -1.531; C 2.187 -1.994 -0.315; C -0.914 2.278 -1.684; C 2.087 -0.572 1.798; C -2.578 0.463 -1.026; C 2.882 -3.151 -0.993; C -0.754 3.625 -2.347; C 2.785 -0.414 3.135; C -4.054 0.131 -1.144; C -0.689 1.734 2.213; C 1.613 2.656 1.730; C -1.460 -2.213 1.161; C -1.904 -2.720 -1.273; C 0.814 1.451 2.247; C -2.174 -1.755 -0.112; H 3.303 -2.291 1.452; H -3.011 2.356 -1.910; H 2.131 -3.892 -1.310; H 3.623 -3.640 -0.348; H 3.378 -2.789 -1.907; H -1.712 4.066 -2.652; H -0.105 3.519 -3.230; H -0.242 4.313 -1.656; H 2.071 -0.498 3.970; H 3.274 0.568 3.222; H 3.550 -1.188 3.262; H -4.502 -0.044 -0.153; H -4.217 -0.779 -1.741; H -4.595 0.956 -1.622; H -1.030 1.977 1.193; H -1.264 0.866 2.570; H -0.923 2.593 2.859; H 2.696 2.466 1.786; H 1.386 3.555 2.325; H 1.356 2.851 0.678; H -1.642 -1.514 1.991; H -1.828 -3.207 1.459; H -0.371 -2.290 1.007; H -2.224 -3.741 -1.011; H -0.828 -2.733 -1.506; H -2.445 -2.410 -2.181; H 1.091 1.268 3.299; H -3.257 -1.751 0.100"}}}, "doubts": ["Some of these results are doubtful; see the notes after them."], "notes_on_the_results": {"doubts": ["The crystal has no energy in PBE0-D4, whose run failed."]}, "run_times": ["r²SCAN single point on a molecule, to choose its spin, in VASP (49 atoms): 81 s on 16 vCPUs (AMD EPYC).", "rev-vdW-DF2 relaxation of a crystal and its cell in VASP (196 atoms): 754 s on 16 vCPUs (AMD EPYC).", "rev-vdW-DF2 force constants of a crystal by finite differences in VASP, 5 runs (196 atoms): 3,975 to 4,743 s each on 16 vCPUs (AMD EPYC, Intel Xeon).", "phonons and free energies from the force constants, in Phonopy (196 atoms): 10 s on 4 vCPUs (AMD EPYC).", "single points on a crystal, up to r²SCAN+rVV10, in VASP (196 atoms): 5,249 s on 16 vCPUs (AMD EPYC).", "single points in VASP, with no result as it passed its time limit: 54,004 s on 32 vCPUs (Intel Xeon).", "single points in VASP, with no result as it passed its time limit: 54,004 s on 60 vCPUs (AMD EPYC).", "rev-vdW-DF2 single point on a molecule in its crystal's shape, in VASP, 2 runs (49 atoms): 162 to 197 s each on 16 vCPUs (AMD EPYC).", "a search of a molecule's shapes, with the learned potential OrbMol-v2 (49 atoms): 131 s on 8 vCPUs (AMD EPYC).", "rev-vdW-DF2 relaxation of a molecule in VASP, 2 runs (49 atoms): 715 to 2,053 s each on 16 vCPUs (AMD EPYC).", "rev-vdW-DF2 force constants of a molecule by finite differences in VASP, 4 runs (49 atoms): 2,289 to 2,457 s each on 16 vCPUs (AMD EPYC).", "single points on a molecule, up to r²SCAN+rVV10, in VASP (49 atoms): 1,014 s on 16 vCPUs (AMD EPYC).", "single points on a molecule, up to PBE0, in VASP (49 atoms): 308 s on 16 vCPUs (AMD EPYC)."]}